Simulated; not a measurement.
{"formula": "YbRhF6", "space_group": "Fm-3m", "property": "band gap", "method": {"name": "HSE06, without phonons or spin–orbit coupling", "program": "dft", "known_error": "We have no test on such magnets, and in our tests on 44 magnetic insulators of 3d metals HSE06 missed the measured gap by 0.7 eV on average."}, "notes": ["The least direct gap is taken within one spin.", "HSE06's band edges were sought on its k-mesh, at points where the ground state's bands lie at or near their edges, and where its own levels pointed to a narrower gap. So a place that symmetry doesn't fix is usually taken from those bands, and is only rough.", "Spin–orbit coupling, which is left out, splits a partly filled f shell, and may change this gap markedly.", "Coordinates of k are in the reciprocal axes of the conventional cell.", "The remaining notes are on the crystal's structure and ground state.", "r²SCAN binds trivalent Yb too weakly, by about 0.6 eV for each Yb atom beyond its usual error, and divalent YbCl₂ by 0.4, in our tests against measurement. It also puts Yb's filled 4f levels too high, which narrows the gap of a compound of divalent Yb or closes it.", "r²SCAN can choose the wrong magnetic order, or give one to a crystal that really has none."], "caution": "The crystal's structure or ground state is in some doubt; see the notes after the results.", "values": {"band_gap_eV": 3.92, "gap_type": "indirect", "valence_top_at": "X", "conduction_bottom_at": "L", "least_direct_gap_eV": 4.01, "least_direct_gap_at": "near k = (0.92, 0.44, 0.06)", "band_gap_with_spin_orbit_eV": null}, "structure": {"cell": {"a": 8.203}, "sites": [["Yb", "4a", 0, 0, 0], ["Rh", "4b", 0.5, 0.5, 0.5], ["F", "24e", 0.2602, 0, 0]], "relaxed_in": "r²SCAN", "starting_structure": "a calculated one from the Open Quantum Materials Database"}, "ground_state": {"method": "r²SCAN", "program": "dft", "energy_above_hull_meV_per_atom": 67, "band_gap_eV": 0.25, "band_gap_with_spin_orbit_eV": 0.22, "magnetic_order": "ferromagnetic", "kind_of_order_is_decided_in_this_method": false}, "notes_on_the_results": {"notes": ["Both edges belong to the minority spin.", "HSE06 with spin–orbit coupling isn't set up here for magnets. The change that the coupling makes in r²SCAN would leave a gap of 3.89 eV, but what it does to this partly filled shell there needn't hold in HSE06.", "The remaining notes are on the crystal's structure and ground state.", "Another structure of this formula, one built by analogy with a form of CaRhF₆, in space group R-3, lies 19 meV per atom below the crystal.", "The magnetic order is undecided, since the lowest states are too close to rank with confidence.", "A distortion to a lower symmetry strains the crystal by up to 0.5%, which is averaged out in the structure that is given."]}, "run_times": {"this_property": ["HSE06 single point with band energies (8 atoms, 4×4×4 k-mesh, bands at 2 k-points, spin-polarised): 61 s on 16 vCPUs (Intel Xeon)."]}}